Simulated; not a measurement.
{"formula": "Rb3SrIn3I8", "space_group": "R-3m", "property": "electric field gradients and quadrupole couplings", "method": {"name": "r²SCAN+rVV10", "program": "dft", "known_error": "In our tests on 74 crystals, 83 quadrupole couplings of various elements lay typically 10% from the measured ones, and within 25% four times in five, though small ones can be far off."}, "notes": ["The gradients are for atoms at rest. Vzz is the tensor's principal value of largest size. A coupling is the size of eQVzz/h, for the isotope's tabulated quadrupole moment Q (Stone, IAEA, INDC(NDS)-0833, 2021). A site's number counts its element's sites in the structure's order.", "Spin–orbit coupling is left out, which can move the gradients at and beside In and I. In our tests it moved some heavy elements' by next to nothing, and Bi's in Bi₂Se₃ by over half.", "The remaining notes are on the crystal's structure and ground state.", "The gap of a halide in r²SCAN+rVV10 is typically 25 to 35% too narrow, by our tests."], "caution": "Some of these results are doubtful; see the notes after them.", "values": {"sites": {"Rb": {"Vzz_1e21_V_per_m2": -1.47, "asymmetry": 0.39, "isotope": "87Rb", "quadrupole_coupling_size_MHz": 4.73, "highest_NQR_line_MHz": 2.42}, "Sr": {"Vzz_1e21_V_per_m2": 0.36, "asymmetry": 0.0, "isotope": "87Sr", "quadrupole_coupling_size_MHz": 2.68, "highest_NQR_line_MHz": 0.447}, "In": {"Vzz_1e21_V_per_m2": 0.83, "asymmetry": 0.76, "isotope": "115In", "quadrupole_coupling_size_MHz": 15.5, "highest_NQR_line_MHz": 2.46}, "I1": {"Vzz_1e21_V_per_m2": 1.96, "asymmetry": 0.0, "Vzz_axis": "along c", "isotope": "127I", "quadrupole_coupling_size_MHz": 32.7, "highest_NQR_line_MHz": 9.8}, "I2": {"Vzz_1e21_V_per_m2": -2.31, "asymmetry": 0.93, "Vzz_axis": "at 14° to its shortest bond (to Sr)", "isotope": "127I", "quadrupole_coupling_size_MHz": 38.4, "highest_NQR_line_MHz": 10.3}}}, "structure": {"cell": {"a": 9.89, "c": 25.24}, "sites": [["Rb", "9d", 0.5, 0, 0.5], ["Sr", "3a", 0, 0, 0], ["In", "9e", 0.5, 0, 0], ["I", "6c", 0, 0, 0.2543], ["I", "18h", 0.158, 0.842, 0.0743]], "relaxed_in": "r²SCAN+rVV10", "starting_structure": "a calculated one from the Alexandria database"}, "ground_state": {"method": "r²SCAN+rVV10", "program": "dft", "energy_above_hull_meV_per_atom": 50, "magnetic_order": "none"}, "notes_on_the_results": {"notes": ["By Löwdin's projections, I1's p orbital along the axis of Vzz holds 1.83 electrons, and the two across it 1.83 each on average; I2's p orbital along the axis of Vzz holds 1.85 electrons, and the two across it 1.80 each on average. These counts move charge from anions to cations, so they compare only between sites with like neighbours, and to about 0.03 electron. In our tests an imbalance of under 0.2 electron followed the gradient poorly.", "Where the asymmetry is near 1, Vzz's sign and axis say little."]}, "run_times": {"this_property": ["r²SCAN+rVV10 single point with electric field gradients (15 atoms, 4×4×4 k-mesh): 75 s on 4 vCPUs (Intel Xeon).", "r²SCAN+rVV10 single point (15 atoms, 4×4×4 k-mesh): 49 s on 4 vCPUs (Intel Xeon).", "Together these used 8.3 vCPU-minutes."]}}